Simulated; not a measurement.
{"formula": "Hf2Mo4Ga3C3", "space_group": "C2/c", "property": "plasma frequency and Fermi velocity", "method": {"name": "r²SCAN", "program": "The DFT code and BoltzTraP2 26.3.1", "known_error": "In our tests on 28 metals, its plasma frequencies missed the measured ones by 13% in the median and were mostly too high, most of all in the magnets Fe and FeSn, at 1.7 and 2.6 times the measured."}, "notes": ["BoltzTraP2 interpolated the bands from 1357 irreducible k-points. The sums over the Fermi surface are at 300 K, without spin–orbit coupling. The plasma frequency is Drude's, unscreened. All electrons are taken to have one mean free path λ, which isn't calculated. Correlations that make electrons heavier are left out."], "values": {"plasma_frequency_eV": 2.75, "rms_fermi_velocity_1e5_m_per_s": 2.96, "resistivity_times_mean_free_path_1e-16_ohm_m2": 20.3, "lowest_plasma_frequency_eV": 1.84, "highest_plasma_frequency_eV": 3.1, "resistivity_times_mean_free_path_along_best_axis_1e-16_ohm_m2": 16.1, "resistivity_times_mean_free_path_along_worst_axis_1e-16_ohm_m2": 40.4}, "structure": {"cell": {"a": 9.368, "b": 5.433, "c": 13.578, "beta": 103.63}, "sites": [["Hf", "8f", 0.0473, 0.0828, 0.8944], ["Mo", "8f", 0.1108, 0.4162, 0.081], ["Mo", "8f", 0.2226, 0.4183, 0.4189], ["Ga", "4e", 0, 0.4996, 0.25], ["Ga", "8f", 0.2056, 0.1195, 0.2498], ["C", "4c", 0.25, 0.25, 0], ["C", "8f", 0.0818, 0.244, 0.5001]], "relaxed_in": "r²SCAN", "starting_structure": "a calculated one from the Open Quantum Materials Database"}, "ground_state": {"method": "r²SCAN", "program": "dft", "energy_above_hull_meV_per_atom": 54, "magnetic_order": "none"}, "notes_on_the_results": {"notes": ["The plasma frequency is 1.84 eV at 6° from the normal to the ab plane and 3.10 across that direction, with a root mean square of 2.75. On their own k-mesh, these sums have 0.46 states per eV and atom at the Fermi level.", "The resistivity times λ is 16.1 × 10⁻¹⁶ Ω m² along b, 16.5 at 7° from a and 40.4 at 7° from the normal to the ab plane, with a harmonic mean of 20.3."]}, "run_times": {"this_property": ["r²SCAN single point with band energies, 8 runs (24 atoms, 144 k-points): from 12 s (bands at 70 k-points) to 2.6 min (bands at 679 k-points) on 16 vCPUs, summing to 9.9 min.", "BoltzTraP2, band interpolation and Boltzmann transport, 4 runs (24 atoms): from 3 s (10 bands, 70 irreducible k-points) to 9 s (11 bands, 1,357 irreducible k-points) on 4 vCPUs (Intel Xeon), summing to 19 s.", "Together these used 2.7 vCPU-hours."]}}